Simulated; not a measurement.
{"formula": "Ag2InGa2", "space_group": "C2/m", "property": "orbital make-up of the electronic states", "method": {"name": "r²SCAN, with Löwdin's projections of the states", "program": "our DFT code", "known_error": "In our tests on 61 crystals, our DFT code and VASP agreed within 0.05 eV on a centre and 1 point on a share nine times in ten, but another choice of orbitals often changes a share by 10 to 60% of itself, and typically moves a centre by 0.1 eV, or by 0.3 for an early metal's d and 0.7 for a metal's p."}, "notes": ["Our DFT code projects the states on free atoms' orbitals, made orthogonal by Löwdin's method, and our own script averages over energy, so counts and shares are approximate.", "A shell's centre is the mean energy of the middle 80% of its filled states, over all its element's atoms, and its marks are the means around their 10% and 90% points. Its count includes its share of the bonds, so a formally empty shell has one too.", "Energies are from the Fermi level, and states are counted down to −12 eV, or −17 for In 5s, In 5p, Ga 4s and Ga 4p. A shell may have gaps between its marks, so its centre is a mean and needn't be a level. Weight in a distant band can pull a mark far out, and the centre too.", "Densities of states are of both spins, and are converged to about 5%, except beside narrow peaks and in dips. Those at the Fermi level are averaged over about 0.1 eV, so beside a steep edge they take in its tail.", "The rest of the states lies in shells that aren't named, such as most elements' outer s, or in no orbital, as between the atoms. Most metals' empty p shells aren't projected on, so their neighbours' counts and shares take in part of that weight.", "These states are calculated without spin–orbit coupling, which would split In 5p."], "caution": "The crystal's structure or ground state is in some doubt; see the notes after the results.", "structure": {"cell": {"a": 5.669, "b": 7.39, "c": 5.079, "beta": 106.44}, "sites": [["Ag", "4g", 0, 0.1964, 0], ["In", "2c", 0, 0, 0.5], ["Ga", "4i", 0.4187, 0, 0.2389]], "relaxed_in": "r²SCAN", "starting_structure": "a calculated one from the Alexandria database"}, "values": {"filled_shells": {"Ag 4d": {"electrons_per_atom": 9.7, "centre_eV": -5.37, "lower_mark_eV": -6.4, "upper_mark_eV": -4.3}, "In 5s": {"electrons_per_atom": 1.4, "centre_eV": -4.71, "lower_mark_eV": -8.2, "upper_mark_eV": -1.1}, "In 5p": {"electrons_per_atom": 1.7, "centre_eV": -3.52, "lower_mark_eV": -8.2, "upper_mark_eV": -0.5}, "Ga 4s": {"electrons_per_atom": 1.3, "centre_eV": -6.23, "lower_mark_eV": -9.2, "upper_mark_eV": -1.5}, "Ga 4p": {"electrons_per_atom": 2.2, "centre_eV": -3.45, "lower_mark_eV": -7.5, "upper_mark_eV": -0.6}}, "states_at_the_fermi_level_per_eV_per_atom": 0.31, "mean_states_per_eV_per_atom_in_ranges_from_the_fermi_level": {"−1.5 to 0 eV": 0.35, "−0.3 to 0 eV": 0.32, "0 to 0.3 eV": 0.31, "0 to 1.5 eV": 0.34}, "shares_at_the_fermi_level_percent": {"Ga 4p": 44, "In 5p": 21, "Ga 4s": 10, "In 5s": 8, "Ag 4d": 7, "the rest": 10}, "states_at_the_fermi_level_per_eV_per_atom_of_its_element": {"Ag 4d": 0.053, "In 5s": 0.12, "In 5p": 0.33, "Ga 4s": 0.077, "Ga 4p": 0.35}}, "ground_state": {"method": "r²SCAN", "program": "our DFT code", "energy_above_hull_meV_per_atom": 92, "magnetic_order": "none"}, "notes_on_the_results": {"notes": ["Within 1.5 eV of the Fermi level the density of states, per eV and atom and averaged over about 0.1 eV, is highest (0.39) at the upper end of that range. Within 1.5 eV of the Fermi level it is lowest (0.31) at +0.25 eV.", "The remaining notes are on the crystal's structure and ground state.", "Another structure of this formula, one built by analogy with a form of Au₂InGa₂, in space group P6_3/mmc, lies 12 meV per atom below the crystal."]}, "run_times": {"this_property": ["Our DFT code, r²SCAN single point with density of states (5 atoms, 448 k-points, 3,150-point k-mesh for the density of states): 17 s on 16 vCPUs (AMD EPYC)."]}}